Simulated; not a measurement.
{"material": "A free film of polar orthorhombic (Pca2₁) HfO2 with (111) faces, 6 layers of cations thick, in a 1×2 cell, at its crystal's own lattice, with 2 × (OH⁻ added on the polarisation's positive face and H⁺ added on its negative one) in the cell, doped with 1 × (2 La for Hf and 1 O vacancy) in the cell", "series": ["A free film of HfO2, 6 layers of cations thick, with 8 in each, at its crystal's own lattice, doped with 1 × (2 La for Hf and 1 O vacancy) in the cell. What changes is the phase and its face.", "A free film of polar orthorhombic (Pca2₁) HfO2 with (111) faces, 6 layers of cations thick, in a 1×2 cell, at its crystal's own lattice, with 2 × (OH⁻ added on the polarisation's positive face and H⁺ added on its negative one) in the cell, doped with 1 × (a dopant's neutral group) in the cell. What changes is the dopant.", "A free film of a compound in the phase polar orthorhombic (Pca2₁) with (111) faces, 6 layers of cations thick, in a 1×2 cell, at its crystal's own lattice, with 2 × (OH⁻ added on the polarisation's positive face and H⁺ added on its negative one) in the cell, doped with 1 × (2 La for the host's cation and 1 O vacancy) in the cell. What changes is the compound."], "method": "Plane-wave PAW DFT in VASP 6.6.1, with static nuclei and a 600 eV cutoff, on a neutral periodic film of Hf46La2O97H4 with 14 Å of vacuum and a dipole correction. It was cut from the crystal's r²SCAN+rVV10 structure (indexed on a cell of 5.225, 5.015 and 5.038 Å at 90.0°, 90.0° and 90.0°), with a face of 7.108 × 14.484 Å at 60.8°. Energies are on a 1×1 k-mesh that is shifted off Γ. Levels are on a 2×1 one with Γ, which can miss a band's edge, and so are HSE06's energies, as differences from r²SCAN+rVV10's. One-shot HSE06 is HSE06's energy and levels on r²SCAN+rVV10's orbitals, without self-consistency. There is no vibrational energy, substrate or electrode. The cell has 48 cation sites, 8 in each layer, so the dopants aren't dilute. At each depth the learned potential PET-MAD, with an electrostatic term of ours, searched their sites and surroundings, from the undoped film's r²SCAN+rVV10 structure. The dopants stay in the named layers of cations, or for an anion beside them, and anything that only balances their charge may lie about a layer further. The middle is only 2 layers under a face's, so it isn't the bulk. It is both central layers, which dopants may share, so the sign of the vacuum's step there can depend on which the search took. The faces' water and hydroxyls start as in the undoped film. Their protons may move, and their O may be replaced or taken, but they weren't otherwise searched again. A vacancy is the undoped film's site that ends empty, so one at an adsorbed water's or hydroxyl's place means that this has filled the vacancy in the lattice. r²SCAN+rVV10 relaxed the lowest few, with every atom free and steps from PET-MAD, and the other functionals' values are single points on the lowest that keeps the phase, or failing that the lowest. For the solution energy the undoped film takes up 2 cations of hexagonal La2O3 and gives off 2 cations of monoclinic HfO2. By our own mark, a doped film keeps its phase if the bonds of the half of its cations that lie furthest from the dopants are, as vectors, within 0.16 Å of the undoped film's on average.", "known_errors": ["r²SCAN+rVV10's segregation energies, against 4 estimated from annealed surfaces (Y in ZrO2 and Al2O3, Ca in MgO and Mg in Al2O3): 143% off on average (our mark is 50%), and 3 are too large in size; 4 of 4 have the right sign. This missed our marks. Their trends across dopants, and the solution energies, are unchecked.", "The crystals' ionisation energies in HSE06, one-shot or self-consistent, against 9 from photoemission on oxides and GaN: 7% off on average (our mark is 10%), and 3 are too large in size; the changes between them are 71% off (mark 50%), and 24 of 27 go the right way. This missed our marks.", "A search with twice the effort, from another seed, found a lower form, by over 0.05 eV a cell, in 3 of 35 of the dopants' depths that keep their phase. The largest gain was 1.05 eV a cell, or 70% of their mean solution energy.", "With hydrogen on the faces, the levels depend on which of several nearly tied arrangements is lowest. In 33 of our first 94 watered films with several forms, those within 0.1 eV of each other differed by over 0.5 eV in the vacuum's step, and by up to 1.9 eV, or 30% of an ionisation energy.", "In PBEsol, Quantum ESPRESSO's energies for each area differ from VASP's by 1.1% on average, in 82 of our bare films.", "On average over the 348 of our bare HfO2 films that had both, one-shot HSE06 differs from self-consistent HSE06 by 0.3% in the energy for each area, +0.05 eV (+0.6%) in the ionisation energy and +0.13 eV (+2.5%) in the gap.", "Another code, our DFT code, with its own PAW files, puts the polar, antipolar and tetragonal crystals' r²SCAN+rVV10 energies over the monoclinic's within 2.1 meV per cation of VASP's, and within 3.5%.", "A dopant's own empty level may be further off. One-shot gaps are wider than self-consistent ones by 10% in TiO2, 32% in CeO2, and within 5% of them in our other compounds that had both.", "A doped film often has several nearly tied forms, and which is lowest can change the vacuum's step by 1 eV, or as much as its whole size."], "doubts": ["Some of these results are doubtful; see the notes after them."], "thickness_at_the_crystal's_density_nm": 1.76, "the_polarisation's_positive_face": "bottom", "segregation_energy_eV_per_La": {"about": "The film's energy with the dopants there, over that with them in its middle.", "in the top layer": {"r²SCAN+rVV10": -1.862, "r²SCAN": -1.822, "PBEsol": -1.629, "LDA": -1.671, "one-shot HSE06": -1.803, "methods_agree_on_the_sign": "yes"}, "in the bottom layer": {"r²SCAN+rVV10": -2.366, "r²SCAN": -2.35, "PBEsol": -2.151, "LDA": -2.239, "one-shot HSE06": -2.375, "methods_agree_on_the_sign": "yes"}}, "about_the_edges": "Against the vacuum beside each face. The film's own edges are its last filled and first empty levels, wherever in the film they lie.", "the_undoped_film's_own_edges_eV": {"r²SCAN+rVV10": {"top": {"ionisation_energy": 6.14, "electron_affinity": 1.58}, "bottom": {"ionisation_energy": 6.51, "electron_affinity": 1.95}, "gap": 4.56}, "one-shot HSE06": {"top": {"ionisation_energy": 6.89, "electron_affinity": 1.14}, "bottom": {"ionisation_energy": 7.26, "electron_affinity": 1.51}, "gap": 5.75}}, "about_the_sites": "Coordinations are Hoppe's effective ones, with their weighted bond lengths, and charges are Bader's. A vacancy's place is the undoped film's O site that is left over when the others are paired with the doped film's anions. Those often move so that two or more sites share the vacancy, and another of them, a few Å away, could then as well have been given.", "with_the_dopants": {"in the top layer": {"search": "PET-MAD relaxed 1232 starts, of which 0 left the phase, and r²SCAN+rVV10 relaxed 4. Of PET-MAD's starts, 8 came from the forms that like dopants or hosts take. The others ended +0.09, +0.19 and +0.28 eV from this one.", "r²SCAN+rVV10_change_in_the_bonds_far_from_them_A": 0.0, "that_change_in_each_layer_from_the_top_A": [0.41, 0.09, 0.02, 0.01, 0.0, 0.0], "solution_energy_eV_per_La": {"r²SCAN+rVV10": -1.065, "r²SCAN": -1.048, "PBEsol": -1.013, "LDA": -1.123, "one-shot HSE06": -1.109, "methods_agree_on_the_sign": "yes"}, "change_from_the_undoped_film_in_the_top's_vacuum_over_the_bottom's_eV": {"r²SCAN+rVV10": -0.6, "r²SCAN": -0.6, "PBEsol": -0.57, "LDA": -0.59}, "the_film's_own_edges_eV": {"r²SCAN+rVV10": {"top": {"ionisation_energy": 5.54, "electron_affinity": 1.2}, "bottom": {"ionisation_energy": 6.51, "electron_affinity": 2.17}, "gap": 4.34}, "one-shot HSE06": {"top": {"ionisation_energy": 6.29, "electron_affinity": 0.92}, "bottom": {"ionisation_energy": 7.26, "electron_affinity": 1.88}, "gap": 5.38}}, "r²SCAN+rVV10_sites": [{"what": "La", "depth_under_the_top_layer_A": -0.34, "coordination": 6.5, "bond_A": 2.447, "bader_charge_e": 2.2}, {"what": "La", "depth_under_the_top_layer_A": -0.45, "distances_to_those_before_A": [7.18], "coordination": 5.5, "bond_A": 2.403, "bader_charge_e": 2.18}, {"what": "O vacancy", "depth_under_the_top_layer_A": -1.24, "distances_to_those_before_A": [3.36, 4.89]}]}, "in the middle": {"search": "PET-MAD relaxed 941 starts, of which 0 left the phase, and r²SCAN+rVV10 relaxed 5. Of PET-MAD's starts, 4 came from the forms that like dopants or hosts take. The others ended +0.19, +0.19, +0.20 and +0.25 eV from this one.", "r²SCAN+rVV10_change_in_the_bonds_far_from_them_A": 0.08, "that_change_in_each_layer_from_the_top_A": [0.01, 0.02, 0.08, 0.34, 0.32, 0.21], "solution_energy_eV_per_La": {"r²SCAN+rVV10": 0.797, "r²SCAN": 0.774, "PBEsol": 0.616, "LDA": 0.548, "one-shot HSE06": 0.694, "methods_agree_on_the_sign": "yes"}, "change_from_the_undoped_film_in_the_top's_vacuum_over_the_bottom's_eV": {"r²SCAN+rVV10": 0.98, "r²SCAN": 0.98, "PBEsol": 0.9, "LDA": 0.89}, "the_film's_own_edges_eV": {"r²SCAN+rVV10": {"top": {"ionisation_energy": 6.3, "electron_affinity": 2.52}, "bottom": {"ionisation_energy": 5.69, "electron_affinity": 1.91}, "gap": 3.78}, "one-shot HSE06": {"top": {"ionisation_energy": 7.05, "electron_affinity": 2.03}, "bottom": {"ionisation_energy": 6.44, "electron_affinity": 1.43}, "gap": 5.02}}, "r²SCAN+rVV10_sites": [{"what": "La", "depth_under_the_top_layer_A": 8.91, "coordination": 8.0, "bond_A": 2.469, "bader_charge_e": 2.14}, {"what": "La", "depth_under_the_top_layer_A": 8.94, "distances_to_those_before_A": [3.5], "coordination": 7.2, "bond_A": 2.426, "bader_charge_e": 2.12}, {"what": "O vacancy", "depth_under_the_top_layer_A": 8.65, "distances_to_those_before_A": [1.88, 2.22]}]}, "in the bottom layer": {"search": "PET-MAD relaxed 1629 starts, of which 0 left the phase, and r²SCAN+rVV10 relaxed 5. Of PET-MAD's starts, 3 came from the forms that like dopants or hosts take. The others ended +0.24, +0.31, +0.46 and +0.50 eV from this one.", "r²SCAN+rVV10_change_in_the_bonds_far_from_them_A": 0.0, "that_change_in_each_layer_from_the_top_A": [0.0, 0.0, 0.0, 0.02, 0.08, 0.41], "solution_energy_eV_per_La": {"r²SCAN+rVV10": -1.57, "r²SCAN": -1.576, "PBEsol": -1.535, "LDA": -1.692, "one-shot HSE06": -1.681, "methods_agree_on_the_sign": "yes"}, "change_from_the_undoped_film_in_the_top's_vacuum_over_the_bottom's_eV": {"r²SCAN+rVV10": 0.26, "r²SCAN": 0.26, "PBEsol": 0.25, "LDA": 0.26}, "the_film's_own_edges_eV": {"r²SCAN+rVV10": {"top": {"ionisation_energy": 6.3, "electron_affinity": 1.57}, "bottom": {"ionisation_energy": 6.41, "electron_affinity": 1.68}, "gap": 4.73}, "one-shot HSE06": {"top": {"ionisation_energy": 7.05, "electron_affinity": 1.06}, "bottom": {"ionisation_energy": 7.16, "electron_affinity": 1.17}, "gap": 5.99}}, "r²SCAN+rVV10_sites": [{"what": "La", "depth_under_the_top_layer_A": 14.99, "coordination": 6.4, "bond_A": 2.451, "bader_charge_e": 2.19}, {"what": "La", "depth_under_the_top_layer_A": 15.01, "distances_to_those_before_A": [7.22], "coordination": 5.9, "bond_A": 2.425, "bader_charge_e": 2.19}, {"what": "O vacancy", "depth_under_the_top_layer_A": 16.15, "distances_to_those_before_A": [3.48, 4.67]}]}}, "r²SCAN+rVV10_structure_with_the_dopants_in_the_bottom_layer": {"cell_A": [[7.108, 0.0, 0.0], [7.075, 12.638, 0.0], [0.0, 0.0, 33.3]], "fractional_positions": {"H": "0.6273 0.8081 0.7891; 0.6272 0.3082 0.7891; 0.2457 0.9676 0.2411; 0.5433 0.8663 0.2109", "O": "0.5800 0.2853 0.7660; 0.5801 0.7853 0.7660; 0.0705 0.1385 0.7553; 0.0706 0.6385 0.7553; 0.6443 0.0856 0.7486; 0.6443 0.5856 0.7486; 0.1261 0.8235 0.7470; 0.1261 0.3236 0.7470; 0.4770 0.9751 0.7347; 0.4770 0.4751 0.7347; 0.0039 0.9986 0.7104; 0.0038 0.4986 0.7104; 0.4663 0.2463 0.7004; 0.4663 0.7463 0.7004; 0.8405 0.2910 0.6992; 0.8405 0.7910 0.6992; 0.2646 0.1307 0.6759; 0.2645 0.6307 0.6759; 0.7319 0.9806 0.6665; 0.7318 0.4806 0.6664; 0.3234 0.9271 0.6633; 0.3235 0.4271 0.6633; 0.8071 0.1524 0.6593; 0.8071 0.6524 0.6593; 0.1367 0.8246 0.6444; 0.1367 0.3245 0.6444; 0.6641 0.3373 0.6222; 0.6640 0.8373 0.6221; 0.1290 0.0855 0.6128; 0.1290 0.5856 0.6128; 0.5101 0.1309 0.6104; 0.5099 0.6311 0.6104; 0.9188 0.9727 0.5869; 0.9187 0.4728 0.5869; 0.3853 0.3265 0.5793; 0.3852 0.8265 0.5792; 0.9844 0.2686 0.5756; 0.9844 0.7686 0.5756; 0.4672 0.9949 0.5706; 0.4672 0.4950 0.5706; 0.7960 0.6663 0.5562; 0.7961 0.1662 0.5562; 0.3256 0.1788 0.5340; 0.3254 0.6789 0.5338; 0.7880 0.4257 0.5240; 0.7880 0.9255 0.5239; 0.1661 0.4747 0.5220; 0.1658 0.9746 0.5220; 0.5753 0.3137 0.4991; 0.5747 0.8138 0.4990; 0.0440 0.1695 0.4912; 0.0427 0.6704 0.4911; 0.6457 0.1095 0.4873; 0.6456 0.6098 0.4872; 0.1281 0.3369 0.4823; 0.1270 0.8371 0.4821; 0.4560 0.0080 0.4683; 0.4560 0.5083 0.4679; 0.9861 0.5218 0.4458; 0.9849 0.0214 0.4456; 0.4498 0.2665 0.4356; 0.4485 0.7669 0.4355; 0.8240 0.3168 0.4346; 0.8196 0.8179 0.4338; 0.2366 0.1531 0.4114; 0.2313 0.6552 0.4112; 0.7057 0.5103 0.4028; 0.7047 0.0094 0.4021; 0.3075 0.4517 0.3981; 0.3066 0.9523 0.3980; 0.7865 0.1794 0.3938; 0.7856 0.6801 0.3935; 0.1205 0.3505 0.3816; 0.1171 0.8510 0.3814; 0.6493 0.3630 0.3572; 0.6432 0.8636 0.3547; 0.4763 0.6599 0.3470; 0.4744 0.1599 0.3469; 0.1050 0.6101 0.3469; 0.1043 0.1108 0.3468; 0.9130 0.4941 0.3227; 0.9105 0.9956 0.3220; 0.9849 0.2902 0.3159; 0.9802 0.7915 0.3146; 0.3830 0.8367 0.3101; 0.4034 0.3317 0.3087; 0.4458 0.5182 0.3052; 0.4377 0.0215 0.3027; 0.8055 0.7045 0.2739; 0.7997 0.2155 0.2689; 0.2510 0.2169 0.2580; 0.2468 0.7111 0.2577; 0.7977 0.4265 0.2566; 0.1322 0.5000 0.2565; 0.1035 0.0125 0.2555; 0.7997 0.9277 0.2551; 0.4714 0.8719 0.2359", "Hf": "0.3149 0.1538 0.7328; 0.3149 0.6538 0.7328; 0.3198 0.8908 0.7257; 0.3197 0.3909 0.7257; 0.8067 0.1639 0.7254; 0.8067 0.6639 0.7254; 0.8053 0.9292 0.7241; 0.8053 0.4293 0.7241; 0.9988 0.9931 0.6429; 0.9988 0.4931 0.6429; 0.9828 0.2377 0.6416; 0.9827 0.7378 0.6416; 0.4780 0.2627 0.6379; 0.4779 0.7628 0.6378; 0.4639 0.0086 0.6340; 0.4638 0.5086 0.6340; 0.6588 0.3331 0.5552; 0.6586 0.8331 0.5551; 0.6473 0.0773 0.5518; 0.6468 0.5776 0.5518; 0.1350 0.1064 0.5495; 0.1347 0.6067 0.5494; 0.1249 0.3501 0.5462; 0.1247 0.8500 0.5461; 0.3191 0.1748 0.4673; 0.3181 0.6755 0.4669; 0.3074 0.4194 0.4635; 0.3066 0.9195 0.4633; 0.7966 0.4487 0.4613; 0.7956 0.9482 0.4610; 0.7837 0.1918 0.4581; 0.7829 0.6927 0.4578; 0.9782 0.5179 0.3789; 0.9774 0.0169 0.3784; 0.9742 0.2604 0.3779; 0.9668 0.7625 0.3760; 0.4559 0.2893 0.3725; 0.4540 0.7905 0.3720; 0.4442 0.5369 0.3694; 0.4464 0.0338 0.3679; 0.6672 0.3614 0.2942; 0.6494 0.8619 0.2883; 0.1194 0.1385 0.2858; 0.1241 0.6256 0.2850; 0.0987 0.8707 0.2814; 0.1035 0.3807 0.2806", "La": "0.6270 0.1137 0.2770; 0.6190 0.6142 0.2762"}}, "notes_on_the_results": {"doubts": ["With the host's own atoms put back, the film with the dopants in the top layer relaxes in PET-MAD to 0.36 eV over the undoped film, so its values probably include a lasting rearrangement of the host or its protons.", "PET-MAD hasn't shown that the film with the dopants in the bottom layer returns to its phase with the host's own atoms put back, so its values may include a lasting rearrangement of the host."]}, "run_times": ["a crystal's r²SCAN+rVV10 relaxation in VASP, with steps from PET-MAD, 2 runs (5 to 12 atoms): 430 to 461 s each on 8 vCPUs (AMD EPYC).", "a search of the faces with the learned potential PET-MAD, 4 runs (72 to 150 atoms): 297 to 1,455 s each on 16 vCPUs (AMD EPYC, Intel Xeon).", "a film's r²SCAN+rVV10 relaxation in VASP, with steps from PET-MAD, 23 runs (149 to 150 atoms): 1,217 to 4,476 s each on 32 vCPUs (AMD EPYC, Intel Xeon).", "a search of the dopants' sites with the learned potential PET-MAD, 16 runs (149 atoms): 470 to 1,274 s each on 32 vCPUs (AMD EPYC, Intel Xeon).", "a search of the dopants' sites with the learned potential PET-MAD, 11 runs (149 atoms): 29 to 196 s each on 8 vCPUs (AMD EPYC, Intel Xeon).", "a film's single points in VASP, in r²SCAN+rVV10, r²SCAN, PBEsol and the LDA, with Bader's charges by critic2, 4 runs (149 to 150 atoms): 5,952 to 9,278 s each on 32 vCPUs (AMD EPYC, Intel Xeon).", "a film's one-shot HSE06 single point in VASP, after one in r²SCAN+rVV10, 4 runs (149 to 150 atoms): 4,852 to 9,394 s each on 32 vCPUs (AMD EPYC, Intel Xeon).", "a crystal's single points in VASP, in r²SCAN+rVV10, r²SCAN, PBEsol and the LDA, with Bader's charges by critic2, 2 runs (5 to 24 atoms): 186 to 483 s each on 8 vCPUs (AMD EPYC).", "a crystal's one-shot HSE06 single point in VASP, after one in r²SCAN+rVV10 (24 atoms): 348 s on 16 vCPUs (AMD EPYC).", "a crystal's one-shot HSE06 single point in VASP, after one in r²SCAN+rVV10, 2 runs (5 to 12 atoms): 135 to 155 s each on 8 vCPUs (AMD EPYC).", "a crystal's r²SCAN+rVV10 relaxation in VASP, with steps from PET-MAD (12 atoms): 473 s on 16 vCPUs (AMD EPYC).", "a crystal's single points in VASP, in r²SCAN+rVV10, r²SCAN, PBEsol and the LDA, with Bader's charges by critic2 (12 atoms): 176 s on 16 vCPUs (AMD EPYC)."]}